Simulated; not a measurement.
{"formula": "Li2In2SiSe6", "space_group": "Cc", "property": "point defect", "of": {"defect": "Si vacancy"}, "method": {"name": "r²SCAN+rVV10 supercell at one k-point, searched from several starting structures in PBEsol, corrected for its size, and set against HSE06's band edges", "program": "VASP 6.6.1, with our DFT code for the band edges and the permittivity, and pydefect 0.10.1 for the correction"}, "notes": ["Charges from +2 to −4 were calculated, in a supercell of 66 atoms whose images lie 12.6 Å apart. There, at one mean-value k-point, away from Γ, VASP relaxed 57 defect structures with PBEsol, and then, with r²SCAN+rVV10, the best at each charge that the defect held. A relaxation stops, often at its first step in the second functional, once it is predicted to gain under 4 meV more in the first or 8 meV in the second, and that gain is counted. One that runs out of steps may have up to 50 meV left. The size correction (after Kumagai and Oba) uses a static permittivity of 8.8 to 10.7 by axis.", "At a charge of −2 or above, the vacancy's holes can bond the anions around it in many ways. So further starting structures brought those anions together, or moved one towards the empty site. The most promising new structures, if any, were also relaxed in r²SCAN+rVV10, and count where it finds them clearly lower. A still lower one isn't ruled out.", "The remaining notes are on the crystal's structure and ground state.", "The gap in r²SCAN+rVV10 is typically 20 to 30% too narrow, by our tests."], "caution": "Some of these results are doubtful; see the notes after them.", "values": {"host_band_gap_eV": 2.46, "stable_charges": [2, 0, -2], "further_charges_may_be_stable": true, "transition_levels": [{"charges": "+2/0", "above_valence_band_eV": 0.91, "below_conduction_band_eV": 1.55}, {"charges": "0/-2", "above_valence_band_eV": 1.81, "below_conduction_band_eV": 0.64}], "formation_energy_with_fermi_level_at_valence_band_top_eV": {"+2": -0.27, "+1": 0.99, "0": 1.55, "-1": 3.46, "-2": 5.18, "-3": 7.88, "-4": 10.15}, "formation_energy_with_fermi_level_in_mid_gap_eV": 1.55, "growth_for_these_energies": {"favours_the_defect": "most", "chemical_potentials_from_elements_at_0_K_eV": {"Si": -1.62}, "in_equilibrium_with": ["elemental Se", "solid LiInSe₂ from the Materials Project"]}, "opposite_growth": {"chemical_potentials_from_elements_at_0_K_eV": {"Si": 0.0}, "in_equilibrium_with": ["elemental Si"], "adds_to_formation_energy_eV": 1.62}, "capture_of_a_carrier": {"charge_before": 1, "captures": "hole", "zero_phonon_line_eV": 1.26, "relaxation_energy_eV": 1.53, "mean_phonon_energy_meV": 9, "huang_rhys_factor": 177.3, "classical_barrier_to_nonradiative_capture_eV": 0.01, "emission_peak_if_radiative_eV": null, "emission_width_at_300_K_eV": null}}, "structure": {"cell": {"a": 12.67, "b": 7.368, "c": 12.614, "beta": 109.92}, "sites": [["Li", "4a", 0, 0.1016, 0], ["Li", "4a", 0.2102, 0.3007, 0.6654], ["In", "4a", 0.0222, 0.4035, 0.3127], ["In", "4a", 0.3441, 0.0674, 0.0095], ["Si", "4a", 0.2749, 0.2328, 0.2516], ["Se", "4a", 0.0178, 0.2544, 0.4978], ["Se", "4a", 0.1979, 0.2638, 0.0627], ["Se", "4a", 0.2044, 0.0191, 0.8029], ["Se", "4a", 0.2305, 0.4795, 0.335], ["Se", "4a", 0.3959, 0.2364, 0.6222], ["Se", "4a", 0.4635, 0.2485, 0.3021]], "relaxed_in": "r²SCAN+rVV10", "starting_structure": "a measured one from the Crystallography Open Database"}, "ground_state": {"method": "r²SCAN+rVV10", "program": "our DFT code", "energy_above_hull_meV_per_atom": 0, "magnetic_order": "none"}, "notes_on_the_results": {"notes": ["Aligned by the mean electrostatic potential, HSE06's valence-band top lies 0.32 eV below r²SCAN+rVV10's, and its conduction-band bottom 0.20 eV above r²SCAN+rVV10's, whose gap is 1.94 eV with the supercell's settings. Unless it is said below, a deep level stays put while those edges move, so its depth changes by that edge's shift.", "The level (+2/0) takes more than one electron at once (negative U), and there the charge +1 lies 0.35 eV higher. The level (0/−2) takes more than one electron at once, but there the charge −1 lies 0.10 eV higher, so near that a negative U isn't shown.", "At a charge of −2, one Li atom nearby moves 1.0 Å towards the site, and then has 4 Se at 2.50 to 2.76 Å, while one other Li atom moves 0.7 Å towards the site, and two Se have formed a bond of 2.40 Å. At a charge of 0, one Se atom nearby moves 1.2 Å, and then has 1 Se at 2.39 Å, 1 Li at 2.52 Å and 1 In at 2.64 Å, while 2 other Se atoms move 0.7 to 0.8 Å, and 4 atoms have between them formed 2 Se–Se bonds of 2.39 Å. At a charge of +2, one Se atom nearby moves 1.8 Å, into the empty site, and then has 3 Se at 2.38 Å.", "At a charge of −4 it or the atoms near it can rearrange, but the best such structure that was found misses being stable by 0.06 eV where it comes nearest: one In atom nearby moves 1.0 Å towards the site, and then has 4 Se at 2.55 to 2.73 Å, while 2 other In atoms move 0.6 to 0.9 Å towards the site.", "At a charge of +1 the defect can capture a hole from the valence-band top, which frees 1.26 eV. The atoms then move, by 21.7 amu^½ Å in mass-weighted distance, and give 1.53 eV to phonons, which is more than that, so it gives off no light. Of that relaxation, 0.16 eV is the correction for the cell's size, mostly for the ions' polarisation beyond it. The motion and its forces are only those within the cell. By the forces that set off that motion, the phonons' mean energy is 9 meV, and so the Huang–Rhys factor is 177. The two states' parabolas cross 0.01 eV up, which is the classical barrier to capture without light. Any error in HSE06's gap passes into these energies. This capture is at the level (+2/+1), 1.26 eV above the valence-band top and 1.20 eV below the conduction-band bottom. That isn't among the levels above, since the state at a charge of +1 misses being stable by 0.35 eV where it comes nearest. In that state, with one unpaired electron and 82% of the atoms' spin on two Se, one Se atom nearby moves 1.2 Å, and then has 1 Se at 2.36 Å, 1 In at 2.71 Å and 1 Li at 2.74 Å, while 2 other Se atoms move 0.7 to 1.0 Å, and 4 atoms have between them formed 2 Se–Se bonds of 2.37 Å. Stiff modes rule the phonons' mean energy, so the Huang–Rhys factor is a lower bound. In our tests in GaN, this method's emission peaks were 0.15 to 0.9 eV too low.", "With the Fermi level at the conduction-band bottom, In on Si's site and a distant vacancy of In together cost 0.7 eV less, so there this vacancy may turn into such a pair.", "With the Fermi level less than 0.14 eV above the valence-band top its energy is below zero, so it would form until it had pushed the Fermi level back.", "The size correction reaches 2.8 eV, so the energy at a charge of −3 and −4 is less sure. At a charge of +2 it has in effect become Se on Si's site beside a vacancy of Se. No barrier to that change was calculated, so a plain vacancy may persist, with other levels. Only the nearest neighbours are listed, so longer bonds may be left out. HSE06 often makes so wide a gap too narrow, by a few tenths of an eV or, in the widest, by over 2 eV, so levels may lie further from one edge or both than is given, and one just inside the true gap may be missed. The edges' error also passes into the formation energies of charged states, and of those with a shallow or localised carrier."], "on_the_method": {"known_error": "This sort of defect wasn't checked systematically, but donors' levels deeper than 0.1 eV were 0.4 eV from measured ones on average, and anion vacancies' 0.6 eV; formation energies were 0.5 eV off for Schottky and Frenkel pairs, nearly all in halides, and a like calculation of neutral oxygen vacancies was 0.8 eV off."}}, "run_times": {"this_property": ["Our DFT code, r²SCAN single point (22 atoms, 24 k-points): 23 s on 4 vCPUs (AMD EPYC).", "Our DFT code, r²SCAN single point (22 atoms, 75 k-points): 15 s on 16 vCPUs (AMD EPYC).", "Our DFT code, r²SCAN single point with band energies (22 atoms, 24 k-points, bands at 54 k-points): 36 s on 16 vCPUs (Intel Xeon).", "Our DFT code, r²SCAN single point with band energies (22 atoms, 24 k-points, bands at 5 k-points): 22 s on 4 vCPUs (AMD EPYC).", "Our DFT code, HSE06 single point (22 atoms, 24 k-points): 2.8 min on 32 vCPUs (Intel Xeon).", "Our DFT code, r²SCAN single point with band energies (22 atoms, 32 k-points, bands at 4 k-points): 57 s on 4 vCPUs (Intel Xeon).", "Our DFT code, r²SCAN DFPT Γ-point phonons, permittivity and Born charges with their ground state (22 atoms, 30 k-points, further k-points of its own for the field's response): 7.0 min on 16 vCPUs (Intel Xeon).", "pydefect, finite-size charge corrections, 50 runs: 2 s each on 4 vCPUs (Intel Xeon), summing to 1.7 min.", "Its runs, timed or not, include those on the perfect crystal, and any on an element, but not those behind its hull of competing phases."]}}